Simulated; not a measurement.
{"formula": "ZnGeP2", "space_group": "I-42d", "property": "an insulator's optical gap, which is its quasiparticle gap less the exciton's binding", "method": {"name": "G₀W₀ with the Wannier–Mott model, starting from the crystal as relaxed in r²SCAN", "program": "dft", "as_run": ["Optical gap by G₀W₀, with the Wannier–Mott model in place of the Bethe–Salpeter equation, in the DFT code, from r²SCAN's states on its structure from r²SCAN. Spin–orbit coupling, phonons and the ions' screening are left out."], "by_quantity": ["optical gap: G₀W₀ and the Wannier–Mott model, for the lowest exciton, which may be dark or indirect; estimated for the indirect exciton, with the direct one at 2.08 eV, and with the binding by the Wannier–Mott model"], "in_general": "The lowest singlet exciton's binding energy is taken off G₀W₀'s gap from r²SCAN, which copper can make 1 eV too low. Spin–orbit coupling, phonons and the ions' screening are left out. The result missed 45 measured optical gaps above 3 eV by 0.4 eV on average, against HSE06's 0.8. It was 0.3 eV too high in d⁰ and f⁰ oxides under 5 eV, probably partly because our basis is incomplete, and averaged 0.3 too low above 5 eV. The DFT code calculates the quasiparticle levels and solves the equation. Our own scripts extrapolate both in k-points and basis, subtract the binding from the gap, and use the Wannier–Mott formula for an exciton that is too wide.", "caveats": ["No parameter was fitted to measurement, but r²SCAN is G₀W₀'s usual start here because it came nearest to measured gaps in tests, which may have included this crystal."]}, "notes": ["Optical gap by G₀W₀, with the Wannier–Mott model in place of the Bethe–Salpeter equation, in the DFT code, from r²SCAN's states on its structure from r²SCAN. Spin–orbit coupling, phonons and the ions' screening are left out."], "values": {"optical_gap_by_G₀W₀_and_the_Wannier–Mott_model_in_eV": "1.97 (estimated for the indirect exciton, with the direct one at 2.08 eV, and with the binding by the Wannier–Mott model)", "energy_of_the_lowest_direct_exciton_by_G₀W₀_and_the_Wannier–Mott_model_in_eV": 2.08, "excess_of_the_least_direct_gap_over_the_band_gap_by_G₀W₀_before_the_exciton_in_eV": 0.11, "binding_energy_of_the_exciton_that_the_optical_gap_counts_in_eV": "0.02 (by the Wannier–Mott model)", "band_gap_by_G₀W₀_before_the_exciton_in_eV": 1.99, "is_found_to_have_a_dark_or_weak_lowest_exciton_with_no_bright_line_within_0.4_eV_(counted_as_no_if_its_brightness_isn't_calculated)": false}, "structure": {"cell": {"a": 5.447, "c": 10.73}, "sites": [["Zn", "4a", 0, 0, 0], ["Ge", "4b", 0, 0, 0.5], ["P", "8d", 0.2542, 0.25, 0.125]], "relaxed_in": "r²SCAN", "starting_structure": "a measured one from the Crystallography Open Database"}, "notes_on_the_results": {"notes": ["Band gap by G₀W₀: 1.99 eV, indirect, from Γ to a point near k = (0.14, 0, 1). The least direct gap is 2.10 eV, at Γ. Here k is in the reciprocal axes of the conventional cell.", "The bands' curvature at r²SCAN's least direct gap suggests an exciton with a radius of 36 Å, too wide for the equation's k-meshes, so the equation wasn't tried. The Wannier–Mott model stands in, with r²SCAN's masses and an electronic permittivity of 10.57 by perturbation theory. It gives a binding energy of 0.02 eV. The exciton's brightness isn't calculated.", "Optical gap: 1.97 eV, with a numerical error of about 0.06 eV. That is an estimate of the indirect exciton's energy. Only the direct exciton is calculated, which lies at 2.08 eV, and the indirect one is taken to be bound as strongly. Light makes an indirect exciton only with a phonon, so absorption begins weakly."], "on_the_method": {"caveats": ["The bands' curvature at r²SCAN's least direct gap suggests an exciton with a radius of 36 Å, too wide for the equation's k-meshes, so the equation wasn't tried. The Wannier–Mott model stands in, with r²SCAN's masses and an electronic permittivity of 10.57 by perturbation theory. It gives a binding energy of 0.02 eV.", "Optical gap: 1.97 eV, with a numerical error of about 0.06 eV. That is an estimate of the indirect exciton's energy."], "uncertainty_of_the_calculation": {"optical gap": "0.06 eV"}}}, "run_times": {"this_calculation": ["G₀W₀@r²SCAN quasiparticle energies with their ground state, 5 runs (8 atoms): from 15 s (4 k-points, 397 bands, 100 eV screening cutoff) to 5.5 min (32 k-points, 397 bands, 100 eV screening cutoff) on 4 vCPUs (Intel Xeon), summing to 14 min.", "G₀W₀@r²SCAN quasiparticle energies with their ground state (8 atoms, 108 k-points, 397 bands, 100 eV screening cutoff): 6.6 min on 16 vCPUs (Intel Xeon).", "r²SCAN single point with band energies, 2 runs (8 atoms): 5 s (75 k-points, bands at 22 k-points) and 34 s (245 k-points, bands at 53 k-points) on 4 vCPUs (Intel Xeon).", "r²SCAN DFPT permittivity and Born charges with their ground state (8 atoms, 147 k-points, 960-point non-uniform k-mesh for the field's response in a reduced basis): 8.0 min on 16 vCPUs (Intel Xeon).", "Together these used 4.9 vCPU-hours."]}}